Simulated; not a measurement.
{"formula": "Sc6Co2Ru", "space_group": "Immm", "property": "Mössbauer parameters", "of": {"nucleus": "99Ru"}, "method": {"name": "r²SCAN", "program": "dft", "known_error": "In our tests its isomer shifts missed 11 measured ones by 0.06 mm/s on average, of a range of 1.9."}, "notes": ["The parameters are for atoms at rest. Velocities are for the γ ray of 89.4 keV. The coupling is eQVzz, for the excited level's tabulated quadrupole moment Q of +231 mb (Stone, IAEA, INDC(NDS)-0833, 2021). A site's number counts its element's sites in the structure's order.", "The hyperfine field rests on the calculated magnetic order, leaves out its orbital and dipolar parts, which can be as large, and isn't given as a value. In our tests on two oxides, with parallel spins, it was 0.9 and 2.9 times the measured one.", "The isomer shift is against Ru metal, from the density at the nucleus by a straight line that is fitted to the measured shifts of 11 sites. Four of those are complex ions, which we calculated in salts of our own choice. We haven't compared this nucleus's calculated couplings with measured ones.", "The gradients are those of the magnetic state, whose order, uneven filling of the orbitals or slight distortion can give a site a gradient or an asymmetry that the structure's symmetry forbids.", "The remaining notes are on the crystal's structure and ground state.", "r²SCAN puts the magnetic metals Cr, Fe and Co too low in energy beside many of their compounds, so one that has been made can seem unstable, most of all where that element is among its competing phases.", "r²SCAN can give a metal moments that are too large, or that the real one lacks, and can choose the wrong order."], "caution": "The crystal's structure or ground state is in some doubt; see the notes after the results.", "values": {"sites": {"Ru1": {"isomer_shift_mm_per_s": 0.06, "quadrupole_coupling_mm_per_s": 0.53, "Vzz_1e21_V_per_m2": 6.89, "asymmetry": 0.79, "Vzz_axis": "along b", "contact_hyperfine_field_T": null}, "Ru2": {"isomer_shift_mm_per_s": 0.08, "quadrupole_coupling_mm_per_s": -1.61, "Vzz_1e21_V_per_m2": -20.8, "asymmetry": 0.56, "Vzz_axis": "along b", "contact_hyperfine_field_T": null}}, "mean_isomer_shift_mm_per_s": 0.07}, "structure": {"cell": {"a": 8.7, "b": 8.828, "c": 8.796}, "sites": [["Sc", "8l", 0, 0.1948, 0.1712], ["Sc", "8m", 0.3101, 0, 0.2647], ["Sc", "8n", 0.3231, 0.2552, 0], ["Co", "4e", 0.1542, 0, 0], ["Co", "4i", 0, 0, 0.3798], ["Ru", "2b", 0, 0.5, 0.5], ["Ru", "2d", 0.5, 0, 0.5]], "relaxed_in": "r²SCAN", "starting_structure": "a calculated one from the Alexandria database"}, "ground_state": {"method": "r²SCAN", "program": "dft", "energy_above_hull_meV_per_atom": 56, "magnetic_order": "ferrimagnetic", "kind_of_order_is_decided_in_this_method": false}, "notes_on_the_results": {"notes": ["At Ru1 the calculation gives a contact hyperfine field of −2.8 T, counted as positive along the crystal's net spin moment.", "At Ru2 the calculation gives a contact hyperfine field of +1.3 T, counted as positive along the crystal's net spin moment.", "By Löwdin's projections, Ru1's d orbitals hold 7.60 electrons, and dxy + dx²−y² − (dxz + dyz)/2 − dz² is −0.02, with z along the axis of Vzz; Ru2's d orbitals hold 7.71 electrons, and dxy + dx²−y² − (dxz + dyz)/2 − dz² is +0.06, with z along the axis of Vzz. These counts move charge from anions to cations, so they compare only between sites with like neighbours, and to about 0.03 electron. A positive imbalance makes Vzz more positive, but uneven p orbitals, which aren't counted, often outweigh it.", "The remaining notes are on the crystal's structure and ground state.", "The magnetic order is undecided, since the lowest states are too close to rank with confidence."]}, "run_times": {"this_property": ["r²SCAN single point with electric field gradients (18 atoms, 576 k-points, spin-polarised): 12 min on 32 vCPUs (AMD EPYC).", "r²SCAN single point with electric field gradients (18 atoms, 256 k-points, spin-polarised): 68 s on 16 vCPUs (AMD EPYC).", "r²SCAN single point (18 atoms, 256 k-points, spin-polarised): 1.8 min on 16 vCPUs (AMD EPYC).", "Together these used 7.1 vCPU-hours."]}}